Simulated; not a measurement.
{"material": "amorphous Ga₀.₉La₀.₁O₁.₂₉N₀.₁₄ on 4H-SiC", "family": "amorphous insulators on GaN and silicon carbide", "design": {"channel": "4H-SiC", "host": "Ga", "guest": "La", "share": 0.1, "nitrogen": 0.1}, "what": "one cell of amorphous Ga₀.₉La₀.₁O₁.₂₉N₀.₁₄", "formula": "Ga44La5N7O63", "method": "Quenched from the melt with the learned potential PET-MAD, which also gave the vibrations, and relaxed with its cell in r²SCAN (our DFT code). The gap with vibrations is from one snapshot, so its difference from the gap at rest is noisy. A gap is at Γ. It passes over one filled level for every 20 anions, and up to as many empty ones that are spread over fewer than ten atoms. The optical permittivity is from r²SCAN in VASP.", "check_against_measurements": {"summary": "Barriers for holes were compared with 18 photoemission values from three groups, mostly of simple oxides on GaN. A change of insulator within one group's values was 0.63 eV off, against 1.03 eV for predicting no change, but among the metal oxides alone it was hardly better than predicting no change. Barriers for electrons failed the same check (1.6 eV off, no better than no change), and oxynitrides, the interface's own dipole and the other properties are unchecked.", "properties": {"barrier for holes": {"bar": "missed, with an error in a change of 0.63 eV, where 0.5 was allowed and predicting no change gives 1.03", "least_change_taken_as_resolved": "0.65 eV"}}, "failed": {"barrier for electrons": "an error in a change of 1.63 eV, against a bar of 0.50 and 1.60 for predicting no change"}}, "known_limit": "Against 12 measured cases on GaN and SiC, ten of this method's conduction edges were within about 0.8 eV, as often high as low. MgO's was about 3 eV too low, and that of an oxide of Al and Ti 1.5 eV too high. So a change in the barrier for electrons between insulators was no better than predicting none.", "caveats": ["By our own rule, a cell is partly crystallised if its cations' strongest Bragg peak is over half a perfect crystal's. Glassy ones have 0.15 to 0.4 of it, and some lie between.", "The hybrid's gaps of these glasses can miss those of real films by about 2 eV either way. Silica's is 9.9 eV against a measured 8.9 (Afanas'ev and Stesmans, 2000), and MgO's barriers on GaN are 2.3 eV for holes and 0.1 for electrons, against a measured 1.2 and 2.8 (Supardan and colleagues, 2019)."], "quench_ps": 14.4, "partly_crystallised": false, "density_g_cm3": 5.026, "optical_permittivity_zz": 3.543, "gap_ev": {"r2scan": 2.414, "hse06": 3.409, "dielectric_dependent_pbe0": 4.433, "dielectric_dependent_pbe0_with_vibrations": 4.257}, "cations": {"Ga": {"anions_around": 4.227, "median_bond_angstrom": 1.88}, "La": {"anions_around": 6.4, "median_bond_angstrom": 2.499}}, "largest_force_left_ev_angstrom": 0.021, "structure_from_learned_potential": {"lattice_angstrom": [[11.707, 0.0, 0.0], [0.0, 11.707, 0.0], [0.0, 0.0, 11.707]], "sites_fractional": [["O", 0.6328, 0.553, 0.3676], ["O", 0.3654, 0.988, 0.6487], ["N", 0.4571, 0.4421, 0.7512], ["O", 0.0069, 0.2608, 0.3848], ["O", 0.8718, 0.5855, 0.3214], ["O", 0.1339, 0.6343, 0.0568], ["O", 0.6099, 0.0456, 0.221], ["Ga", 0.1871, 0.3275, 0.9955], ["La", 0.8284, 0.1528, 0.828], ["O", 0.2413, 0.7914, 0.9443], ["O", 0.5817, 0.7347, 0.735], ["N", 0.8243, 0.9342, 0.1185], ["O", 0.4502, 0.8951, 0.8305], ["N", 0.1414, 0.5808, 0.646], ["Ga", 0.9975, 0.6602, 0.687], ["O", 0.0887, 0.7699, 0.7686], ["Ga", 0.2179, 0.6771, 0.7523], ["Ga", 0.4431, 0.8446, 0.6744], ["La", 0.252, 0.6035, 0.4746], ["Ga", 0.7439, 0.3326, 0.5977], ["O", 0.2533, 0.1924, 0.7034], ["Ga", 0.7261, 0.7031, 0.7991], ["Ga", 0.0926, 0.8642, 0.2771], ["Ga", 0.5487, 0.2127, 0.4659], ["Ga", 0.7979, 0.8094, 0.2242], ["La", 0.9659, 0.0977, 0.5187], ["Ga", 0.6038, 0.9203, 0.8613], ["O", 0.8775, 0.5229, 0.0399], ["O", 0.0743, 0.9583, 0.617], ["Ga", 0.146, 0.1522, 0.8108], ["Ga", 0.4658, 0.1147, 0.979], ["Ga", 0.1011, 0.7901, 0.0255], ["O", 0.3682, 0.9538, 0.3183], ["O", 0.4355, 0.7007, 0.373], ["Ga", 0.0916, 0.1734, 0.2869], ["La", 0.536, 0.6723, 0.2013], ["Ga", 0.4945, 0.603, 0.7233], ["O", 0.5827, 0.0047, 0.9926], ["O", 0.6026, 0.3811, 0.9554], ["N", 0.231, 0.1575, 0.2164], ["Ga", 0.3048, 0.0947, 0.3467], ["O", 0.2668, 0.8329, 0.5166], ["Ga", 0.6231, 0.4148, 0.2903], ["N", 0.8475, 0.4302, 0.5255], ["O", 0.4833, 0.5666, 0.5658], ["Ga", 0.2236, 0.9792, 0.5639], ["O", 0.6969, 0.3284, 0.7529], ["O", 0.8138, 0.9372, 0.5549], ["O", 0.9578, 0.706, 0.5238], ["Ga", 0.094, 0.4436, 0.7211], ["Ga", 0.2837, 0.6445, 0.0047], ["O", 0.824, 0.0606, 0.3457], ["Ga", 0.8144, 0.5636, 0.1743], ["Ga", 0.9147, 0.027, 0.2226], ["O", 0.1819, 0.362, 0.8294], ["O", 0.3404, 0.0212, 0.0166], ["O", 0.6298, 0.2631, 0.3232], ["O", 0.9966, 0.5354, 0.8163], ["Ga", 0.8614, 0.8695, 0.9693], ["O", 0.6926, 0.5583, 0.8256], ["O", 0.1471, 0.7303, 0.3353], ["Ga", 0.561, 0.6767, 0.4805], ["Ga", 0.3251, 0.4315, 0.8381], ["O", 0.1831, 0.9919, 0.8312], ["O", 0.4319, 0.1886, 0.3583], ["O", 0.0438, 0.0055, 0.3287], ["O", 0.9454, 0.7929, 0.279], ["Ga", 0.0189, 0.5439, 0.9774], ["Ga", 0.7768, 0.5482, 0.446], ["O", 0.0801, 0.5189, 0.4093], ["O", 0.6022, 0.3578, 0.5227], ["O", 0.4846, 0.2211, 0.096], ["O", 0.7882, 0.1745, 0.6058], ["O", 0.7288, 0.6901, 0.1478], ["Ga", 0.4562, 0.3988, 0.5878], ["O", 0.7721, 0.159, 0.0266], ["Ga", 0.2041, 0.0669, 0.091], ["O", 0.9265, 0.9622, 0.8595], ["Ga", 0.8259, 0.7839, 0.5629], ["O", 0.1284, 0.9142, 0.1232], ["O", 0.3637, 0.709, 0.7051], ["Ga", 0.0496, 0.9243, 0.7685], ["O", 0.6632, 0.0146, 0.7509], ["O", 0.0067, 0.1504, 0.7453], ["O", 0.8663, 0.3342, 0.9061], ["Ga", 0.9971, 0.3981, 0.4696], ["O", 0.9588, 0.7514, 0.9859], ["Ga", 0.2263, 0.2609, 0.5585], ["O", 0.3391, 0.3868, 0.9934], ["O", 0.719, 0.8207, 0.9073], ["Ga", 0.7498, 0.4304, 0.882], ["O", 0.8547, 0.7342, 0.7148], ["Ga", 0.4009, 0.1315, 0.708], ["O", 0.7495, 0.423, 0.1991], ["O", 0.0822, 0.3383, 0.5977], ["N", 0.4692, 0.1847, 0.8398], ["O", 0.071, 0.4063, 0.0508], ["O", 0.7163, 0.6783, 0.5211], ["O", 0.4215, 0.6498, 0.0591], ["O", 0.6801, 0.8393, 0.3259], ["Ga", 0.4855, 0.3793, 0.0614], ["Ga", 0.3936, 0.8487, 0.4244], ["Ga", 0.004, 0.661, 0.3736], ["Ga", 0.7022, 0.0366, 0.6038], ["O", 0.2669, 0.5755, 0.8654], ["Ga", 0.7017, 0.0386, 0.0912], ["O", 0.4562, 0.2259, 0.5962], ["N", 0.2062, 0.1198, 0.4762], ["Ga", 0.5497, 0.3187, 0.8159], ["O", 0.5059, 0.4589, 0.192], ["O", 0.1629, 0.1747, 0.9704], ["La", 0.8851, 0.3091, 0.1021], ["Ga", 0.6837, 0.9928, 0.3545], ["Ga", 0.5282, 0.1769, 0.237], ["O", 0.6096, 0.0629, 0.4788], ["O", 0.9904, 0.1497, 0.1624], ["Ga", 0.3098, 0.9228, 0.8978], ["O", 0.3095, 0.3949, 0.5257], ["O", 0.5147, 0.8295, 0.5332]]}, "structure_after_r2scan": {"lattice_angstrom": [[11.738, 0.063, 0.047], [0.063, 11.465, 0.153], [0.047, 0.153, 11.956]], "sites_fractional": [["O", 0.6308, 0.5543, 0.3624], ["O", 0.3645, 0.9815, 0.6526], ["N", 0.4536, 0.4388, 0.7457], ["O", 0.0069, 0.2622, 0.3845], ["O", 0.8682, 0.5997, 0.3193], ["O", 0.142, 0.6285, 0.0642], ["O", 0.6203, 0.0484, 0.2196], ["Ga", 0.1899, 0.3322, 0.999], ["La", 0.8323, 0.1575, 0.8238], ["O", 0.2445, 0.7948, 0.9568], ["O", 0.5891, 0.751, 0.721], ["N", 0.8229, 0.9258, 0.1149], ["O", 0.4541, 0.8956, 0.8352], ["N", 0.1451, 0.5785, 0.6472], ["Ga", 0.0057, 0.6645, 0.6888], ["O", 0.0987, 0.773, 0.7647], ["Ga", 0.2264, 0.6766, 0.7436], ["Ga", 0.4531, 0.8433, 0.6777], ["La", 0.2395, 0.5941, 0.4695], ["Ga", 0.7403, 0.3299, 0.5913], ["O", 0.2543, 0.1931, 0.7027], ["Ga", 0.7261, 0.711, 0.7917], ["Ga", 0.1577, 0.8862, 0.2921], ["Ga", 0.5425, 0.2051, 0.465], ["Ga", 0.7853, 0.8028, 0.2244], ["La", 0.9641, 0.0875, 0.5052], ["Ga", 0.6065, 0.9246, 0.8636], ["O", 0.8813, 0.5297, 0.0459], ["O", 0.0749, 0.9744, 0.6322], ["Ga", 0.1548, 0.1638, 0.8202], ["Ga", 0.4689, 0.1122, 0.9828], ["Ga", 0.1099, 0.79, 0.0452], ["O", 0.3085, 0.9383, 0.3209], ["O", 0.428, 0.6999, 0.3706], ["Ga", 0.0762, 0.1766, 0.2749], ["La", 0.527, 0.6732, 0.1961], ["Ga", 0.5129, 0.5998, 0.7211], ["O", 0.5877, 0.002, 0.9959], ["O", 0.5929, 0.3798, 0.9452], ["N", 0.2235, 0.1681, 0.2171], ["Ga", 0.2874, 0.1047, 0.35], ["O", 0.2523, 0.8289, 0.5229], ["Ga", 0.6262, 0.4152, 0.2864], ["N", 0.8432, 0.4302, 0.5208], ["O", 0.4991, 0.5678, 0.5677], ["Ga", 0.2221, 0.9804, 0.5742], ["O", 0.687, 0.3269, 0.7444], ["O", 0.8159, 0.9349, 0.5612], ["O", 0.9646, 0.7138, 0.5214], ["Ga", 0.0921, 0.441, 0.7259], ["Ga", 0.2868, 0.64, 0.9993], ["O", 0.8314, 0.0413, 0.3461], ["Ga", 0.8172, 0.5615, 0.1774], ["Ga", 0.927, 0.9889, 0.2311], ["O", 0.184, 0.3572, 0.8316], ["O", 0.3476, 0.0158, 0.0266], ["O", 0.6121, 0.2631, 0.3242], ["O", 0.0017, 0.5409, 0.8193], ["Ga", 0.8649, 0.8644, 0.9722], ["O", 0.6693, 0.5652, 0.8087], ["O", 0.1462, 0.7327, 0.3282], ["Ga", 0.5607, 0.6817, 0.4717], ["Ga", 0.3248, 0.4327, 0.8351], ["O", 0.1897, 0.9973, 0.8386], ["O", 0.4358, 0.1482, 0.3593], ["O", 0.0582, 0.0056, 0.3339], ["O", 0.9315, 0.8147, 0.2814], ["Ga", 0.0189, 0.5561, 0.9786], ["Ga", 0.7738, 0.5502, 0.4393], ["O", 0.0708, 0.525, 0.4071], ["O", 0.6003, 0.3524, 0.5182], ["O", 0.4813, 0.2209, 0.0963], ["O", 0.7942, 0.1737, 0.6047], ["O", 0.7194, 0.6834, 0.1483], ["Ga", 0.4583, 0.3996, 0.5864], ["O", 0.7683, 0.1629, 0.0155], ["Ga", 0.2132, 0.0706, 0.0956], ["O", 0.9282, 0.9608, 0.862], ["Ga", 0.8279, 0.7792, 0.5614], ["O", 0.1388, 0.919, 0.1329], ["O", 0.3757, 0.7056, 0.7115], ["Ga", 0.0573, 0.9287, 0.78], ["O", 0.6627, 0.0197, 0.751], ["O", 0.0111, 0.1731, 0.7736], ["O", 0.8537, 0.3489, 0.8984], ["Ga", 0.9933, 0.3993, 0.4696], ["O", 0.9738, 0.7506, 0.9884], ["Ga", 0.2227, 0.2623, 0.5618], ["O", 0.339, 0.3928, 0.9913], ["O", 0.7243, 0.8186, 0.9041], ["Ga", 0.7291, 0.4304, 0.8655], ["O", 0.8568, 0.7258, 0.7102], ["Ga", 0.3991, 0.126, 0.7095], ["O", 0.7606, 0.4152, 0.2084], ["O", 0.0812, 0.3431, 0.5975], ["N", 0.4595, 0.1777, 0.8421], ["O", 0.067, 0.406, 0.0447], ["O", 0.7162, 0.6814, 0.5139], ["O", 0.426, 0.6385, 0.0502], ["O", 0.6655, 0.8345, 0.3227], ["Ga", 0.4838, 0.3833, 0.0574], ["Ga", 0.3772, 0.8416, 0.4301], ["Ga", 0.9981, 0.6821, 0.3681], ["Ga", 0.7055, 0.0366, 0.6066], ["O", 0.2611, 0.5761, 0.8637], ["Ga", 0.709, 0.0393, 0.0894], ["O", 0.4579, 0.2192, 0.5967], ["N", 0.2061, 0.1212, 0.4841], ["Ga", 0.541, 0.3106, 0.8106], ["O", 0.5127, 0.4579, 0.1852], ["O", 0.1729, 0.1763, 0.978], ["La", 0.8838, 0.3078, 0.0881], ["Ga", 0.686, 0.989, 0.3552], ["Ga", 0.5245, 0.1724, 0.2349], ["O", 0.619, 0.0604, 0.4798], ["O", 0.9735, 0.1363, 0.1666], ["Ga", 0.3155, 0.9243, 0.9045], ["O", 0.3134, 0.3941, 0.5211], ["O", 0.5029, 0.8321, 0.5251]]}, "run_times": ["r²SCAN and HSE06 on the channel's crystal in our DFT code (8 atoms): 8 s on 16 vCPUs (Intel Xeon).", "melt, quench and vibrations of the glass with PET-MAD, 6 runs (119 atoms): 1,901 to 2,742 s each on 4 vCPUs (AMD EPYC).", "r²SCAN relaxation of the glass in our DFT code, 6 runs (119 atoms): 201 to 682 s each on 16 vCPUs (AMD EPYC, Intel Xeon).", "levels of the glass in our DFT code, once with HSE06 and twice with dielectric-dependent PBE0, 6 runs (119 atoms): 408 to 1,055 s each on 16 vCPUs (AMD EPYC, Intel Xeon).", "melt and quench of the insulator on the channel with PET-MAD, 10 runs (296 atoms): 1,082 to 1,491 s each on 16 vCPUs (AMD EPYC).", "r²SCAN relaxation of the stack in our DFT code, 10 runs (392 atoms): 239 to 1,221 s each on 16 vCPUs (AMD EPYC, Intel Xeon)."]}